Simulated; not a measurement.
{"formula": "MoMn4Al", "space_group": "F-43m", "property": "orbital make-up of the electronic states", "method": {"name": "r²SCAN, with Löwdin's projections of the states", "program": "our DFT code", "known_error": "In our tests on 61 crystals, our DFT code and VASP agreed within 0.05 eV on a centre and 1 point on a share nine times in ten, but another choice of orbitals often changes a share by 10 to 60% of itself, and typically moves a centre by 0.1 eV, or by 0.3 for an early metal's d and 0.7 for a metal's p."}, "notes": ["Our DFT code projects the states on free atoms' orbitals, made orthogonal by Löwdin's method, and our own script averages over energy, so counts and shares are approximate.", "A shell's centre is the mean energy of the middle 80% of its filled states, over all its element's atoms, and its marks are the means around their 10% and 90% points. Its count includes its share of the bonds, so a formally empty shell has one too.", "Energies are from the Fermi level, and states are counted down to −12 eV, or −17 for Mo 4d and Al 3p. A shell may have gaps between its marks, so its centre is a mean and needn't be a level. Weight in a distant band can pull a mark far out, and the centre too.", "Densities of states are of both spins, and are converged to about 5%, except beside narrow peaks and in dips. Those at the Fermi level are averaged over about 0.1 eV, so beside a steep edge they take in its tail.", "The rest of the states lies in shells that aren't named, such as most elements' outer s, or in no orbital, as between the atoms. Most metals' empty p shells aren't projected on, so their neighbours' counts and shares take in part of that weight.", "The remaining notes are on the crystal's structure and ground state.", "r²SCAN can give a metal moments that are too large, or that the real one lacks, and can choose the wrong order."], "caution": "The crystal's structure or ground state is in some doubt; see the notes after the results.", "values": {"filled_shells": {"Mo 4d": {"electrons_per_atom": 5.5, "centre_eV": -2.2, "lower_mark_eV": -4.7, "upper_mark_eV": -0.5}, "Mn 3d": {"electrons_per_atom": 5.8, "centre_eV": -2.76, "lower_mark_eV": -4.5, "upper_mark_eV": -0.7}, "Al 3p": {"electrons_per_atom": 2.6, "centre_eV": -3.58, "lower_mark_eV": -5.8, "upper_mark_eV": -1.0}}, "states_at_the_fermi_level_per_eV_per_atom": 0.63, "mean_states_per_eV_per_atom_in_ranges_from_the_fermi_level": {"−1.5 to 0 eV": 0.9, "−0.3 to 0 eV": 0.76, "0 to 0.3 eV": 0.73, "0 to 1.5 eV": 0.95}, "shares_at_the_fermi_level_percent": {"Mn 3d": 65, "Mo 4d": 17, "Al 3p": 5, "the rest": 14}, "states_at_the_fermi_level_per_eV_per_atom_of_its_element": {"Mo 4d": 0.62, "Mn 3d": 0.61, "Al 3p": 0.18}}, "structure": {"cell": {"a": 6.842}, "sites": [["Mo", "4a", 0, 0, 0], ["Mn", "16e", 0.6243, 0.6243, 0.6243], ["Al", "4c", 0.25, 0.25, 0.25]], "relaxed_in": "r²SCAN", "starting_structure": "a calculated one from the Alexandria database"}, "ground_state": {"method": "r²SCAN", "program": "our DFT code", "energy_above_hull_meV_per_atom": 185, "magnetic_order": "antiferromagnetic"}, "notes_on_the_results": {"notes": ["Within 1.5 eV of the Fermi level the density of states, per eV and atom and averaged over about 0.1 eV, is highest (1.23) at +1.45 eV. Within 1.5 eV of the Fermi level it is lowest (0.54) at −0.95 eV.", "The remaining notes are on the crystal's structure and ground state.", "In its magnetic order, a distortion strains the crystal by up to 1.6% and shifts atoms by up to 0.05 Å, which is averaged out in the structure that is given."]}, "run_times": {"this_property": ["Our DFT code, r²SCAN single point with density of states (12 atoms, 320 k-points, 1,960-point k-mesh for the density of states, spin-polarised): 83 s on 16 vCPUs (AMD EPYC)."]}}